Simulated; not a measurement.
{"formula": "Mg5Te4Se", "space_group": "P3m1", "property": "spin–orbit splittings at the band edges", "method": {"name": "r²SCAN with spin–orbit coupling", "program": "dft", "known_error": "In our tests on 11 semiconductors with no atom heavier than tellurium, r²SCAN's split-off energies were typically 5% under the measured ones (in Carrier and Wei, arXiv:cond-mat/0403409), while its gaps are usually too narrow, and its spin splittings have had only one test against measurement (Sakano et al., arXiv:1205.3005)."}, "notes": ["The bands, and so the gap, were made self-consistent with spin–orbit coupling, with no atom moved.", "The remaining notes are on the crystal's structure and ground state.", "The gap in r²SCAN+rVV10 is typically 20 to 30% too narrow, by our tests.", "With spin–orbit coupling a gap in r²SCAN+rVV10 is usually too narrow, so it needn't be nearer the real one than the gap without."], "values": {"r²SCAN_gap_without_the_coupling_eV": 2.49, "r²SCAN_gap_with_the_coupling_eV": 2.23, "valence_top_at": "Γ", "conduction_bottom_at": "Γ", "valence_spin_splitting_meV": 0, "valence_spin_splitting_coefficient_α_eV_Å": "under 0.05", "conduction_spin_splitting_meV": 0, "conduction_spin_splitting_coefficient_α_eV_Å": "under 0.05"}, "structure": {"cell": {"a": 4.49, "c": 36.491}, "sites": [["Mg", "1a", 0, 0, 0], ["Mg", "1a", 0, 0, 0.1911], ["Mg", "1a", 0, 0, 0.3821], ["Mg", "1a", 0, 0, 0.5881], ["Mg", "1a", 0, 0, 0.794], ["Mg", "1b", "1/3", "2/3", 0.0878], ["Mg", "1b", "1/3", "2/3", 0.2788], ["Mg", "1b", "1/3", "2/3", 0.4851], ["Mg", "1b", "1/3", "2/3", 0.691], ["Mg", "1b", "1/3", "2/3", 0.897], ["Te", "1a", 0, 0, 0.1145], ["Te", "1a", 0, 0, 0.3056], ["Te", "1a", 0, 0, 0.5115], ["Te", "1a", 0, 0, 0.7175], ["Te", "1a", 0, 0, 0.9234], ["Te", "1b", "1/3", "2/3", 0.4085], ["Te", "1b", "1/3", "2/3", 0.6145], ["Te", "1b", "1/3", "2/3", 0.8205], ["Se", "1b", "1/3", "2/3", 0.0175], ["Se", "1b", "1/3", "2/3", 0.2086]], "relaxed_in": "r²SCAN+rVV10", "starting_structure": "a calculated one from the Alexandria database"}, "ground_state": {"method": "r²SCAN+rVV10", "program": "dft", "energy_above_hull_meV_per_atom": 19, "magnetic_order": "none"}, "notes_on_the_results": {"notes": ["Without the coupling, neither edge is a threefold level that lies clear of the other bands, so no split-off energy is given.", "Spins at the valence edge: the band's two branches lie within 1 meV of each other. Near Γ they have no splitting that is linear in k, or one with a coefficient under 0.05 eV Å.", "Spins at the conduction edge: the band's two branches lie within 1 meV of each other. Near Γ they have no splitting that is linear in k, or one with a coefficient under 0.05 eV Å. The fit gives about 0.011, which is too small to be resolved here."]}, "run_times": {"this_property": ["r²SCAN single point, 2 runs (20 atoms): 13 s (25 k-points) and 37 s (81 k-points) on 4 vCPUs (AMD EPYC).", "r²SCAN single point with band energies (20 atoms, 25 k-points, bands at 26 k-points): 18 s on 16 vCPUs (AMD EPYC).", "r²SCAN single point with band energies (20 atoms, 25 k-points, bands at 6 k-points): 23 s on 4 vCPUs (AMD EPYC).", "r²SCAN+SOC single point with band energies (20 atoms, 25 k-points, with a search for the band edges over many further k-points): 94 s on 16 vCPUs (AMD EPYC).", "Together these used 35 vCPU-minutes."]}}